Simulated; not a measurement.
{"step": "Si–H + H₂O → Si–OH + H₂", "site": "a dangling bond on Si, backed by three Si", "place": "0.6 Å into the Si from interface 1, the upper (001) face of Si under HfSiO₄", "stack": "HfSiO₄ on Si(001)", "series": ["a molecule that takes the H off one passivated site (at H114, a dangling bond on Si, backed by three Si) in a stack of HfSiO₄ on Si(001), by the molecule", "the step X–H + H₂O → X–OH + H₂ (X is the site's own atom), at the dangling bonds in a stack of HfSiO₄ on Si(001)"], "model": "The clean cell has 234 atoms and is 10.9 × 10.9 Å in the plane. It repeats 17 Å of Si and 16 Å of amorphous HfSiO₄, with no vacuum. The cell is a periodic stack of 17 Å of Si(001), at its own r²SCAN lattice in the plane, and 16 Å of amorphous HfSiO₄, of about 5.5 g/cm³. The channel's two faces have 24 Si–O and 4 Si–H bonds, and 2 Si–Si between their own atoms. The film has just enough oxygen to close every shell. The learned potentials NEP89 and PET-MAD melted the film and cooled it over about 160 ps, with restraints that kept the faces' chosen bonds, the layers and a small dipole, and kept it from crystallising. It was chosen from several such quenches for a clean gap and a weak field in the channel, in r²SCAN. r²SCAN made and undid 24 defects in it, to let it settle, and relaxed its atoms and its period. A real interface has many local structures, and this is only one model.", "method": "Plane-wave PAW DFT in our DFT code, with waves that fade out about a cutoff of 510 eV and end at 561, the one k-point (¼, ¼, ¼) and 0.01 eV of Gaussian smearing. A model of springs sketched routes for this step, with its possible partners and the sides from which they meet. A learned potential followed those, and proposed 4 routes. The meta-GGA r²SCAN took a single point at each one's top, and relaxed the ends of each, with all atoms free in a fixed lattice. It ran a climbing-image nudged elastic band of five inner images on 2 of them, and the one with about the lowest top is given, with a preference for the named bonds and for low ends. The screened hybrid HSE06 then relaxed that route's ends and band again. The values in the double range-separated hybrid HISS are single points on HSE06's structures. The values in r²SCAN+rVV10 and the GGA RPBE are single points on r²SCAN's structures. The periodic images of each stage's fitted dipole are removed by this study's own model of layered dielectrics. Every functional's start, top and end were solved with a search for lower electronic states. This is one step at one site of one model, and another mechanism can be lower. The energies have no vibrations, tunnelling or temperature.", "known_errors": "Against 10 measured activation energies of H₂'s reaction with dangling bonds and of the H's loss, with zero-point terms, HSE06 was 0.35 eV off on average (16% of their size). That missed our marks, but beat predicting no change between like cases. The others' mean misses were: HISS 0.36 eV (17%), r²SCAN 0.39 eV (18%). At the Si and Ge of a channel, its barriers counted from H₂ in the gas were on average 0.33 eV too low (21%), and its energies to free an H atom 0.48 eV too high (18%). Some of the measured barriers count from H₂ dissolved in the oxide, which could move that first error by 0.1 eV (6%) either way. Those are all in Si, SiGe, SiC or SiO₂, and no other material's, passivant's or step's energy was checked. In 162 cases drawn at random, a wider search from another seed found a top over 0.1 eV lower in r²SCAN for 11, by up to 1.05 eV (65% of its barrier). In 124 cases, VASP's r²SCAN barrier on the same structures differed by 0.01 eV on average (0.9%).", "conventions": "The reaction energy is the end's less the start's. Each is this route's own local minimum, with the reactants or the products side by side, and their lowest form can lie well under it. Atoms keep their numbers in the clean stack, but for added ones and the site's own H, which follow those, and z runs across the layers. Each near atom is given in one periodic image, so a bond may cross the cell's edge. An IAO charge is an atom's charge in our DFT code's intrinsic atomic orbitals.", "bonds_in_HSE06": {"broken": ["Si103–H235", "Hf134–O236", "O236–H238"], "formed": ["Si103–O236", "H235–H238"]}, "barrier_eV": {"HSE06": 2.18, "HISS": 2.33, "r²SCAN": 2.05, "r²SCAN+rVV10": 2.03, "RPBE": 1.85}, "reverse_barrier_eV": {"HSE06": 1.51, "HISS": 1.65, "r²SCAN": 1.43, "r²SCAN+rVV10": 1.39, "RPBE": 1.29}, "reaction_energy_eV": {"HSE06": 0.67, "HISS": 0.68, "r²SCAN": 0.63, "r²SCAN+rVV10": 0.64, "RPBE": 0.55}, "eV over the neutral passivated site alone and H₂O in the gas": {"start": {"HSE06": -0.71, "HISS": -0.82, "r²SCAN": -0.96, "r²SCAN+rVV10": -1.19, "RPBE": -0.18}, "top": {"HSE06": 1.47, "HISS": 1.51, "r²SCAN": 1.09, "r²SCAN+rVV10": 0.84, "RPBE": 1.66}, "end": {"HSE06": -0.04, "HISS": -0.13, "r²SCAN": -0.33, "r²SCAN+rVV10": -0.55, "RPBE": 0.37}}, "agreement_of_the_functionals": {"spread_of_the_barrier": "0.48 eV, or 22% of HSE06's barrier", "all_give_the_reaction_energy_one_sign": true}, "paths": {"HSE06": {"distance_along_it_angstrom": [0.0, 1.15, 2.44, 3.88, 5.55, 6.76, 8.43], "uncorrected_energy_eV": [0.0, 0.33, 2.2, 1.44, 0.87, 0.72, 0.67], "lengths_angstrom": {"Si103–H235": [1.48, 1.5, 1.79, 2.28, 2.42, 2.48, 2.84], "Si103–O236": [3.1, 2.89, 2.31, 1.72, 1.65, 1.63, 1.63], "Hf134–O236": [2.25, 2.25, 2.17, 2.71, 3.21, 3.47, 3.47], "H235–H238": [1.98, 1.51, 0.8, 0.75, 0.75, 0.75, 0.74], "O236–H238": [0.97, 0.98, 1.89, 2.34, 2.7, 2.73, 2.75]}}, "r²SCAN": {"distance_along_it_angstrom": [0.0, 1.22, 2.43, 3.98, 5.04, 6.46, 7.89], "uncorrected_energy_eV": [0.0, 0.39, 2.07, 1.3, 0.96, 0.7, 0.63], "lengths_angstrom": {"Si103–H235": [1.48, 1.51, 1.79, 2.33, 2.43, 2.48, 2.86], "Si103–O236": [3.08, 2.85, 2.33, 1.73, 1.68, 1.64, 1.64], "Hf134–O236": [2.26, 2.25, 2.16, 2.68, 2.98, 3.37, 3.41], "H235–H238": [1.97, 1.47, 0.8, 0.75, 0.74, 0.75, 0.74], "O236–H238": [0.97, 0.99, 1.91, 2.41, 2.62, 2.7, 2.75]}}}, "hydrogen's_vibrations_in_r²SCAN": {"moving_atoms_with_all_others_held": ["H235", "H238"], "harmonic_modes_per_cm": {"start": [557, 668, 750, 1147, 2208, 3498], "top": ["33i", 364, 631, 878, 1095, 3548], "end": [251, 351, 410, 433, 538, 4370]}, "zero_point_energy_to_add_eV": {"barrier": {"H": -0.143, "D": -0.101}, "reverse_barrier": {"H": 0.01, "D": 0.007}, "reaction_energy": {"H": -0.154, "D": -0.109}}}, "rates": {"about": "Estimates as (kT/h) exp(−barrier/kT), with any zero-point term above, and with no entropy or tunnelling. They are for atoms that already lie as at that end, so the supply of a reactant isn't in them. A barrier under 0.15 eV has none, nor has a path with no top between its ends, or an end that is held or that lies over a dip. The isotope ratio is from the harmonic partition functions of the modes above. An error of 0.1 eV is a factor of 18 at 125 °C, and of 6 at 400 °C.", "forward at 125 °C": {"log10_per_second": {"HSE06": -12.9, "HISS": -14.8, "r²SCAN": -11.2, "r²SCAN+rVV10": -11.0, "RPBE": -8.7}, "spread_in_decades": 6.1, "rate_over_that_with_D_for_every_moving_H": 3.2}, "forward at 400 °C": {"log10_per_second": {"HSE06": -2.1, "HISS": -3.2, "r²SCAN": -1.1, "r²SCAN+rVV10": -1.0, "RPBE": 0.4}, "spread_in_decades": 3.6, "rate_over_that_with_D_for_every_moving_H": 2.0}, "reverse at 125 °C": {"log10_per_second": {"HSE06": -6.3, "HISS": -8.1, "r²SCAN": -5.3, "r²SCAN+rVV10": -4.8, "RPBE": -3.5}, "spread_in_decades": 4.6, "rate_over_that_with_D_for_every_moving_H": 1.5}, "reverse at 400 °C": {"log10_per_second": {"HSE06": 1.8, "HISS": 0.7, "r²SCAN": 2.4, "r²SCAN+rVV10": 2.7, "RPBE": 3.4}, "spread_in_decades": 2.7, "rate_over_that_with_D_for_every_moving_H": 1.6}}, "electrons_in_HSE06": {"gap of Si, eV": 1.13, "start": {"iao_charges": {"H235": -0.08, "O236": -0.71, "H237": 0.38, "H238": 0.4, "Si103": 0.07}}, "top": {"iao_charges": {"H235": 0.05, "O236": -0.82, "H237": 0.39, "H238": 0.16, "Si103": 0.33}}, "end": {"iao_charges": {"H235": -0.01, "O236": -0.83, "H237": 0.39, "H238": 0.01, "Si103": 0.56}}}, "ends_in_HSE06": {"start": [{"atom": "H235", "bonds_angstrom": {"Si103": 1.479}}, {"atom": "O236", "bonds_angstrom": {"H238": 0.97, "H237": 1.008, "Hf134": 2.254}, "bond_angles_degrees": [104.8, 107.3, 110.6]}, {"atom": "H237", "bonds_angstrom": {"O236": 1.008}}, {"atom": "H238", "bonds_angstrom": {"O236": 0.97}}, {"atom": "Si103", "bonds_angstrom": {"H235": 1.479, "Si92": 2.333, "Si93": 2.351, "Si104": 2.413}, "bond_angles_degrees": [103.9, 106.8, 107.4, 112.3, 112.5, 113.9]}], "end": [{"atom": "H235", "bonds_angstrom": {"H238": 0.745}}, {"atom": "O236", "bonds_angstrom": {"H237": 0.966, "Si103": 1.63}, "bond_angles_degrees": [128.0]}, {"atom": "H237", "bonds_angstrom": {"O236": 0.966}}, {"atom": "H238", "bonds_angstrom": {"H235": 0.745}}, {"atom": "Si103", "bonds_angstrom": {"O236": 1.63, "Si93": 2.357, "Si92": 2.371, "Si104": 2.375}, "bond_angles_degrees": [94.0, 107.1, 109.1, 110.3, 113.7, 120.7]}]}, "near_atoms_in_HSE06_angstrom": {"start": {"H238": [1.04, -0.05, 1.06], "H235": [-0.18, 0.15, -0.49], "Si103": [0.43, 0.51, -1.8], "O236": [1.98, -0.03, 0.83], "O135": [-0.76, -0.43, 1.82], "H237": [2.37, -0.87, 1.24], "O209": [-1.0, 2.24, 1.6], "Si127": [-1.63, 0.9, 2.27], "Si191": [-0.91, -1.87, 2.58], "Si92": [-1.34, 1.48, -2.98], "Si93": [1.4, -1.34, -2.87], "O215": [-0.07, -3.04, 1.79], "Si104": [2.13, 2.21, -1.58], "O115": [2.49, 2.41, -0.01], "O202": [1.83, 0.76, 3.32], "O109": [-2.8, -2.5, -0.11], "Hf134": [3.01, 1.72, 1.81], "O183": [3.2, -1.86, 2.02], "Si102": [3.16, -2.46, -1.66], "O113": [3.03, -3.36, -0.33], "O106": [4.18, -1.24, -1.24], "O112": [0.17, -4.64, -0.36], "Si98": [-3.19, -2.99, -1.59], "Si219": [-0.38, -4.48, 1.15], "O171": [4.67, 0.36, 1.56], "Si85": [-0.05, -2.67, -4.22], "Si162": [4.61, -1.12, 2.3], "Si88": [2.65, -0.02, -4.42], "Si87": [-0.04, 2.84, -4.38], "Si90": [-1.54, -4.05, -2.97], "Hf214": [3.69, -3.82, 1.49]}, "top, those over 0.1 Å from the start": {"H238": [0.0, 0.0, 0.0], "H235": [-0.55, -0.06, -0.57], "Si103": [0.76, 0.55, -1.64], "O236": [1.82, 0.33, 0.4], "O135": [-0.92, -0.44, 1.82], "H237": [1.94, -0.57, 0.74], "Si191": [-1.01, -1.87, 2.58], "Si92": [-1.2, 1.4, -2.82], "Si104": [2.28, 2.4, -1.6], "O115": [2.55, 2.72, -0.06], "O202": [1.78, 0.73, 3.22], "Hf134": [2.89, 1.72, 1.68], "O183": [3.1, -1.84, 1.93], "O171": [4.59, 0.39, 1.47], "Si162": [4.5, -1.1, 2.2]}, "end, those over 0.1 Å from the start": {"H238": [-0.8, -2.01, -0.69], "H235": [-0.09, -2.12, -0.89], "Si103": [0.61, 0.5, -1.73], "O236": [0.59, 0.29, -0.12], "O135": [-0.98, -0.44, 1.83], "H237": [-0.07, -0.17, 0.42], "O209": [-1.11, 2.25, 1.73], "Si127": [-1.77, 0.9, 2.36], "Si191": [-1.03, -1.88, 2.6], "Si92": [-1.27, 1.4, -2.86], "Si104": [2.26, 2.2, -1.65], "O115": [2.58, 2.24, -0.05], "O202": [1.82, 0.77, 3.18], "Hf134": [3.0, 1.84, 1.84], "O183": [3.1, -1.82, 1.99], "O171": [4.57, 0.43, 1.51], "Si162": [4.49, -1.06, 2.24], "Si87": [0.01, 2.78, -4.31], "Hf214": [3.6, -3.73, 1.5]}}, "other_routes_in_r²SCAN": ["Its top lies 0.27 eV over the given one's."], "run_times": ["r²SCAN relaxation in our DFT code (234 atoms): 97 s on 16 vCPUs (AMD EPYC).", "r²SCAN single point with a search for lower states in our DFT code, 4 runs (234 to 237 atoms): 191 to 691 s each on 16 vCPUs (AMD EPYC, Intel Xeon).", "sketches of the reaction's routes from a model of springs: 5 s on 2 vCPUs (AMD EPYC).", "searches for saddles and their ends with a learned potential, and not DFT (237 atoms): 114 s on one shared H100.", "r²SCAN single point in our DFT code, 4 runs (237 atoms): 40 to 136 s each on 16 vCPUs (AMD EPYC, Intel Xeon).", "r²SCAN relaxation of a reaction's end in our DFT code, 8 runs (237 atoms): 99 to 308 s each on 16 vCPUs (AMD EPYC, AMD EPYC 9755).", "r²SCAN elastic band in our DFT code, 2 runs (237 atoms): 1,111 to 1,712 s each on 16 vCPUs (AMD EPYC).", "HSE06 relaxation in our DFT code (234 atoms): 419 s on 16 vCPUs (AMD EPYC).", "HSE06 single point with a search for lower states in our DFT code (234 atoms): 46 s on one H200.", "HSE06 relaxation of a reaction's end in our DFT code, 2 runs (237 atoms): 294 to 487 s each on 16 vCPUs (AMD EPYC).", "HSE06 elastic band in our DFT code (237 atoms): 2,812 s on 32 vCPUs (AMD EPYC).", "HSE06 single point with a search for lower states in our DFT code, 3 runs (237 atoms): 951 to 1,191 s each on 32 vCPUs (AMD EPYC, Intel Xeon).", "HISS single point with a search for lower states in our DFT code, 3 runs (237 atoms): 879 to 2,368 s each on 32 vCPUs (AMD EPYC, Intel Xeon).", "HISS single point with a search for lower states in our DFT code (234 atoms): 94 s on one H100.", "RPBE single point with a search for lower states in our DFT code, 4 runs (234 to 237 atoms): 103 to 231 s each on 16 vCPUs (AMD EPYC, AMD EPYC 9755).", "r²SCAN+rVV10 single point with a search for lower states in our DFT code, 4 runs (234 to 237 atoms): 116 to 421 s each on 16 vCPUs (AMD EPYC, Intel Xeon).", "r²SCAN displacements of hydrogen in our DFT code, 3 runs (237 atoms): 425 to 1,479 s each on 16 vCPUs (AMD EPYC, Intel Xeon)."]}